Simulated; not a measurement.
{"formula": "AgBiP2Se6", "space_group": "R-3", "property": "the gap and the moments in a hybrid functional", "method": {"name": "a hybrid functional, starting from the crystal as relaxed in r²SCAN+rVV10", "program": "dft", "settings": {"hybrid": "r2SCAN0"}, "run_in": "r²SCAN0", "as_run": ["The DFT code calculated the crystal as relaxed in r²SCAN+rVV10, with no atom moved, in r²SCAN0, which has 25% exact exchange at every range, with the rest of exchange and correlation from r²SCAN."], "in_general": "Bands and any moments are made self-consistent in the hybrid from the ground state's magnetic order, with atoms held and without spin–orbit coupling. The less a crystal screens, the more exact exchange it needs. In our tests against 125 nonmagnetic solids' measured gaps, HSE06 was mostly nearer where PBE0 gave under 5 eV, which averaged 0.5 too wide. PBE0 was nearer above. Beyond 6.5 eV both fell short. The DFT code gives the levels and the moments, and our own scripts find the band edges among them.", "caveats": ["Spin–orbit coupling, which is left out, may narrow this gap. In our tests on 266 insulators with bismuth, pooled over methods from PBE and r²SCAN to hybrids and G₀W₀, it took 0.45 eV off the gap in the median, and up to 1.7."]}, "notes": ["The DFT code calculated the crystal as relaxed in r²SCAN+rVV10, with no atom moved, in r²SCAN0, which has 25% exact exchange at every range, with the rest of exchange and correlation from r²SCAN."], "values": {"band_gap_by_r²SCAN0_in_eV": 2.88}, "structure": {"cell": {"a": 6.665, "c": 40.044}, "sites": [["Ag", "6c", 0, 0, 0.0932], ["Bi", "6c", 0, 0, 0.4125], ["P", "6c", 0, 0, 0.2223], ["P", "6c", 0, 0, 0.2789], ["Se", "18f", 0.0009, 0.3746, 0.6274], ["Se", "18f", 0.0113, 0.6475, 0.8716]], "relaxed_in": "r²SCAN+rVV10", "starting_structure": "a measured one from the Crystallography Open Database"}, "notes_on_the_results": {"notes": ["Band gap (r²SCAN0): 2.88 eV, direct, at Γ. The valence bands are as high at a point near k = (0.03, 0.13, 0), to within 0.01 eV. Spin–orbit coupling, which is left out, may narrow this gap. In our tests on 266 insulators with bismuth, pooled over methods from PBE and r²SCAN to hybrids and G₀W₀, it took 0.45 eV off the gap in the median, and up to 1.7. r²SCAN+rVV10's own gap is 1.64 eV, and its least direct gap is 1.67 eV. Here k is in the reciprocal axes of the conventional cell."]}, "run_times": {"this_calculation": ["r²SCAN0 single point with band energies (20 atoms, 25 k-points, bands at 6 k-points): 50 s on 16 vCPUs (AMD EPYC)."]}}